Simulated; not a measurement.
{"formula": "SnGeTe2", "space_group": "Pnma", "property": "surface energy and band edges", "of": {"face": "(1 0 0)", "termination": "2 Te, with Sn at 0.29 Å beneath it as cut"}, "method": {"name": "r²SCAN+rVV10 on a slab, with HSE06 for the band edges that are marked so", "program": "dft", "known_error": "In our tests on ten faces, ionisation energies were on average 0.4 eV off in HSE06 and 0.8 in r²SCAN, and up to 1.1 and 1.7 too low (MgO), and seven faces' affinities 0.3 and 0.4 eV off on average, and up to 0.9 and 1.2; the surface energy is untested."}, "notes": ["Layers, chains or molecules can stay where the learned potential left them, with forces under the limit, so the outer atoms' moves are unsure.", "The slab is bare and stoichiometric. A learned potential (PET-OMat) chose its cut and starting positions, from which r²SCAN+rVV10 relaxed it, with its middle held. A reconstruction may have been missed.", "The values leave out spin–orbit coupling."], "caution": "The crystal's structure or ground state is in some doubt; see the notes after the results.", "values": {"surface_energy_J_per_m2": 0.37, "ionisation_energy_eV": 4.64, "electron_affinity_eV": 4.35, "ionisation_energy_hse06_eV": 4.72, "electron_affinity_hse06_eV": 4.13, "gap_at_face_eV": 0.3, "tensile_surface_stress_averaged_over_directions_N_per_m": 0.4, "outer_atoms_move_out_from_slab_middle_A": {"Te": {"least": -0.33, "greatest": -0.01}}}, "structure": {"cell": {"a": 6.444, "b": 4.175, "c": 19.996}, "sites": [["Sn", "4c", 0.156, 0.25, 0.057], ["Ge", "4c", 0.3279, 0.25, 0.8365], ["Te", "4c", 0.1172, 0.25, 0.4266], ["Te", "4c", 0.3943, 0.25, 0.6592]], "relaxed_in": "r²SCAN+rVV10", "starting_structure": "a calculated one from the Alexandria database", "slab": {"atoms": 48, "thickness_A": 19.3, "surface_cell": {"a": 4.18, "b": 20.0, "gamma": 90.0}}}, "ground_state": {"method": "r²SCAN+rVV10", "program": "dft", "energy_above_hull_meV_per_atom": 109, "magnetic_order": "none"}, "notes_on_the_results": {"notes": ["The cut breaks 2.4 Ge–Te (2.80 Å) and 2.4 Sn–Te (2.99 Å) bonds per nm², besides 2.4 Sn–Te (3.49 Å) contacts, for the two new faces together.", "Another cut of this face gives 0.34 J/m².", "The remaining notes are on the crystal's structure and ground state.", "Another structure of this formula, one from Alexandria in space group R-3m, lies 73 meV per atom below the crystal.", "In r²SCAN+rVV10, a gap as narrow as this crystal's is often half the real one, or less."]}, "run_times": {"this_property": ["The learned potential PET-OMat, first guess at the structure, which DFT may not use (16 atoms): 9 s on 4 vCPUs (Intel Xeon).", "The learned potential PET-OMat, screening and relaxations of candidate slabs, 3 runs (at most 128 atoms): from 51 s (1 face) to 9.3 min (15 faces) on 16 vCPUs, summing to 12 min.", "r²SCAN+rVV10 relaxation in a fixed cell, 9 runs (cell with vacuum): from 21 s (16 atoms, 24 k-points, 5 steps) to 2.2 min (48 atoms, 12 k-points, 9 steps) on 16 vCPUs, summing to 10 min.", "r²SCAN+rVV10 single point, 4 runs (cell with vacuum): from 20 s (16 atoms, 12 k-points) to 43 s (32 atoms, 4 k-points) on 4 vCPUs (AMD EPYC), summing to 1.9 min.", "r²SCAN+rVV10 single point, 12 runs: from 12 s (16 atoms, 70 k-points) to 54 s (48 atoms, 14 k-points, cell with vacuum) on 16 vCPUs, summing to 4.9 min.", "r²SCAN+rVV10 single point with band energies, 4 runs (cell with vacuum): from 37 s (32 atoms, 35 k-points, bands at 26 k-points) to 2.2 min (48 atoms, 14 k-points, bands at 15 k-points) on 16 vCPUs (AMD EPYC), summing to 4.6 min.", "r²SCAN+rVV10 single point with band energies, 2 runs (16 atoms, bands at 1 k-point): 18 s (30 k-points) and 24 s (50 k-points) on 4 vCPUs (AMD EPYC).", "HSE06 single point with band energies, 3 runs (16 atoms, 30 k-points): from 42 s (bands at 4 k-points) to 50 s (bands at 15 k-points) on 32 vCPUs (AMD EPYC), summing to 2.3 min.", "HSE06 single point, 4 runs (cell with vacuum): from 27 s (16 atoms, 12 k-points) to 1.7 min (32 atoms, 4 k-points) on 16 vCPUs (AMD EPYC), summing to 4.2 min.", "Together these used 11 vCPU-hours.", "These runs were for 5 cuts of its faces together."]}}